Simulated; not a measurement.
{"material": "YIn₃ on CdS(000-1)", "family": "metallic compounds on III–V and II–VI semiconductors", "design": {"semiconductor": "CdS", "face": "(000-1)", "contact": "YIn3"}, "name": "YIn₃ on CdS(000-1)", "semiconductor": "CdS", "semiconductor_face": "(000-1)", "contact": "YIn3", "contact_structure": "relaxed from COD 1539399", "contact_space_group": "Pm-3m", "spin": "none, so any magnetic order is left out", "terminating_element": null, "segregated_element": null, "method": "Periodic cells of alternating semiconductor and contact, each with two interfaces and its own orientation of the contact, which takes the strain. The learned potential PET-MAD chose each cell's endings and arrangement. Our DFT code then relaxed all but the semiconductor's middle in r²SCAN (PAW, 480 eV). A barrier joins r²SCAN's Fermi level to the bulk's HSE06 band edges through the electrostatic potential in that middle, with spin–orbit coupling in the valence edge. It is the named face's, and the interface energy is the mean of that face's and the opposite one's. The interface energy is against the bulk semiconductor and the strained contact, whose strain energy is the learned potential's, at the chemical potentials given, which are in the middle of any range that is left free, and against the pure element for any added atoms. That with no reservoir has each cell at the potentials that favour it least, of those that the two crystals allow. A relaxation has settled once its forces are under 0.12 eV/Å and the next step promises under 0.03 eV, or once they are under 0.35 eV/Å and two steps have gained under 0.03 eV.", "check_against_measurements": {"summary": "This method failed its comparison with measurements on such contacts. Against 47 published barriers of cleanly laid contacts on III–V crystals, nearly all pure metals and two on an antimony-covered face, it was 0.30 eV off (root mean square), and 0.19 eV too low on average. The difference between two contacts on one crystal was 0.22 eV off, which is worse than the 0.17 eV of predicting none, though the difference between two semiconductors under one metal did beat that. These compounds, the ordered alloys and interface energies are unchecked. So these values are this method's, and aren't known to be a real contact's.", "properties": {}}, "notes": ["on this polar face the barrier is rough, as the potential's slope in the semiconductor's middle is followed in a straight line to the face", "every interface is clean and at 0 K; the search lets the outer 3 to 4 Å of each crystal mix, which for a reactive metal can take up most or all of the contact, as that may be only 11 Å thick", "the search is short and can miss the lowest arrangement, and the barriers have no image lowering or band bending", "the k-mesh is shifted to leave out the zone's centre, so states at a band's very edge aren't sampled; a negative barrier means that the Fermi level lies in the band, and its size is rough", "VASP supplied the band edges' small steps from the k-mesh to the true extrema, and the spin–orbit shift", "the search could add or remove outer atoms, so the element that meets the contact needn't be the one that usually ends this face", "the comparison with measurements above has no II–VI crystal; in a separate one, electron barriers on ZnS, ZnTe and CdTe were nearly 0.4 eV too low"], "caution": "Some of these results are doubtful; see the notes after them.", "electron_barrier_eV": 0.35, "hole_barrier_eV": 1.81, "hse06_band_gap_eV": 2.16, "interface_energy_J_per_m2": -0.5, "interface_energy_with_no_reservoir_J_per_m2": 0.47, "values_are": "means over the cells", "cells_without_a_result": 0, "barrier_standard_error_eV": 0.14, "barrier_standard_error_is": "from the 0.14 eV by which such a contact's cells usually scatter", "chemical_potentials_against_the_elements_eV": {"Cd": -0.81, "S": -0.81, "Y": -1.08, "In": -0.36}, "cells": [{"contact_face": "(111)", "contact_strains_percent": [-2.4, -2.4], "area_angstrom2": 105.4, "formula": "Cd49In44S59Y19", "electron_barrier_eV": 0.35, "hole_barrier_eV": 1.81, "interface_energy_J_per_m2": -0.5, "rough_electron_barrier_at_the_opposite_face_eV": -0.6, "depth_of_the_deepest_atom_whose_bonding_differs_from_the_bulks_angstrom": 4.2, "k_mesh": [4, 4, 1], "largest_force_eV_per_angstrom": 0.092, "relaxation_settled": true, "thickest_mixed_layer_angstrom": 3.9, "contact_atoms": 63, "contact_atoms_over_3.6_angstrom_from_the_semiconductors": 35, "structure_from_the_learned_potential": {"lattice_angstrom": [[8.341, 7.223, 0.0], [-10.426, 3.612, 0.0], [-2.018, 2.495, 41.246]], "species": ["In", "In", "In", "Y", "In", "In", "In", "In", "In", "Y", "In", "Y", "S", "S", "In", "In", "In", "Y", "In", "Y", "In", "Y", "S", "S", "S", "S", "S", "S", "Y", "Cd", "Cd", "Cd", "Cd", "Cd", "Cd", "Cd", "S", "S", "S", "S", "S", "S", "S", "Cd", "Cd", "Cd", "Cd", "Cd", "Cd", "Cd", "S", "S", "S", "S", "S", "S", "S", "Cd", "Cd", "Cd", "Cd", "Cd", "Cd", "Cd", "S", "S", "S", "S", "S", "S", "S", "Cd", "Cd", "Cd", "Cd", "Cd", "Cd", "Cd", "S", "S", "S", "S", "S", "S", "S", "Cd", "Cd", "Cd", "Cd", "Cd", "Cd", "Cd", "S", "S", "S", "S", "S", "S", "S", "Cd", "Cd", "Cd", "Cd", "Cd", "Cd", "Cd", "S", "S", "S", "S", "S", "S", "S", "Cd", "Cd", "Cd", "Cd", "Cd", "Cd", "Cd", "In", "In", "S", "S", "S", "S", "S", "S", "Y", "Y", "Y", "In", "S", "S", "Y", "S", "Y", "In", "Y", "In", "In", "In", "In", "In", "In", "In", "In", "In", "In", "In", "Y", "Y", "Y", "In", "In", "In", "In", "In", "In", "In", "In", "In", "Y", "Y", "Y", "In", "In", "In", "In", "In", "In"], "cartesian_positions_angstrom": [[5.013, 4.762, -16.179], [0.726, 1.378, -16.06], [-2.315, 0.825, -16.175], [-4.402, 3.133, -16.174], [-1.285, 3.676, -15.946], [2.971, 7.244, -15.902], [0.867, 9.674, -15.871], [-0.191, 6.787, -15.718], [-6.37, 5.503, -15.583], [-2.329, 9.189, -15.925], [-3.264, 6.089, -15.591], [1.923, 4.297, -15.573], [6.312, 6.562, -13.977], [-4.059, 2.337, -13.692], [-8.445, 4.117, -13.515], [-0.277, 4.794, -13.286], [4.216, 5.034, -13.114], [1.991, 8.458, -12.922], [-2.085, 8.028, -13.04], [-4.314, 4.727, -12.601], [2.034, 3.204, -12.319], [-2.35, 1.146, -12.033], [-4.222, 7.252, -11.631], [-2.019, 3.824, -11.44], [3.785, 7.06, -11.355], [-0.018, 7.45, -11.292], [-6.219, 3.438, -11.165], [-0.1, 0.12, -11.032], [-0.111, 9.791, -10.002], [2.298, 3.421, -9.553], [-4.133, 7.502, -9.114], [-1.99, 3.75, -8.892], [3.868, 7.07, -8.811], [-0.069, 6.798, -8.798], [-5.819, 3.696, -8.586], [-0.337, 0.347, -8.47], [-1.97, 8.538, -8.139], [-2.511, 1.373, -8.041], [-8.275, 4.686, -8.115], [1.862, 8.48, -8.08], [4.128, 4.701, -8.089], [0.251, 4.513, -8.05], [-3.939, 5.127, -8.033], [-8.341, 4.816, -5.5], [4.17, 4.816, -5.5], [-4.17, 4.816, -5.5], [-2.085, 8.427, -5.5], [-2.085, 1.204, -5.5], [0.0, 4.816, -5.5], [2.085, 8.427, -5.5], [-6.256, 3.612, -4.666], [-4.17, 7.223, -4.666], [-2.085, 3.612, -4.666], [0.0, 7.223, -4.666], [0.0, 0.0, -4.666], [2.085, 3.612, -4.666], [4.17, 7.223, -4.666], [-6.256, 3.612, -2.112], [-4.17, 7.223, -2.112], [-2.085, 3.612, -2.112], [0.0, 7.223, -2.112], [0.0, 0.0, -2.112], [2.085, 3.612, -2.112], [4.17, 7.223, -2.112], [-8.341, 4.816, -1.277], [4.17, 4.816, -1.277], [-4.17, 4.816, -1.277], [-2.085, 8.427, -1.277], [-2.085, 1.204, -1.277], [0.0, 4.816, -1.277], [2.085, 8.427, -1.277], [-8.341, 4.816, 1.277], [4.17, 4.816, 1.277], [-4.17, 4.816, 1.277], [-2.085, 8.427, 1.277], [-2.085, 1.204, 1.277], [0.0, 4.816, 1.277], [2.085, 8.427, 1.277], [-6.256, 3.612, 2.112], [-4.17, 7.223, 2.112], [-2.085, 3.612, 2.112], [0.0, 7.223, 2.112], [0.0, 0.0, 2.112], [2.085, 3.612, 2.112], [4.17, 7.223, 2.112], [-6.256, 3.612, 4.666], [-4.17, 7.223, 4.666], [-2.085, 3.612, 4.666], [0.0, 7.223, 4.666], [0.0, 0.0, 4.666], [2.085, 3.612, 4.666], [4.17, 7.223, 4.666], [-8.341, 4.816, 5.5], [4.17, 4.816, 5.5], [-4.17, 4.816, 5.5], [-2.085, 8.427, 5.5], [-2.085, 1.204, 5.5], [0.0, 4.816, 5.5], [2.085, 8.427, 5.5], [-0.025, 4.942, 7.999], [-2.075, 1.137, 8.018], [-4.196, 4.84, 8.023], [2.059, 8.364, 8.033], [-8.469, 4.798, 8.035], [4.213, 4.817, 8.043], [-2.042, 8.459, 8.104], [-2.084, 3.607, 8.723], [2.053, 3.627, 8.734], [-6.3, 3.614, 8.772], [-4.138, 7.232, 8.981], [4.164, 7.203, 9.013], [8.318, 7.23, 9.082], [0.012, 7.234, 9.074], [0.896, 3.474, 10.978], [-5.405, 2.882, 10.991], [-2.72, 3.307, 11.188], [-4.92, 7.827, 11.314], [4.957, 7.848, 11.386], [-0.636, 1.113, 11.44], [0.626, 6.474, 11.528], [3.048, 4.959, 12.347], [-7.661, 5.121, 12.304], [-1.792, 5.263, 12.353], [1.089, 9.082, 12.436], [-3.277, 8.528, 13.292], [3.926, 7.027, 13.62], [-5.468, 4.849, 13.83], [0.498, 0.81, 13.942], [-0.194, 3.796, 14.038], [-0.82, 9.038, 14.214], [-5.266, 2.225, 14.387], [-3.125, 6.125, 14.37], [2.5, 3.694, 14.611], [-0.009, 6.524, 14.684], [6.359, 7.184, 14.657], [-2.548, 2.605, 14.815], [-6.439, 5.648, 16.192], [-7.479, 2.668, 16.971], [-0.15, 6.82, 17.261], [-2.311, 9.327, 17.18], [3.172, 7.459, 17.113], [1.888, 4.388, 17.175], [5.142, 5.135, 17.115], [0.814, 1.353, 17.208], [-3.361, 6.242, 17.218], [-1.187, 3.663, 17.293], [-4.322, 3.244, 17.311], [2.3, 2.586, 19.802], [-3.901, 1.392, 19.763], [-1.936, 7.473, 19.901], [3.28, 5.637, 19.906], [-2.896, 4.449, 19.912], [-9.17, 3.16, 19.989], [-5.084, 6.864, 19.748], [-0.832, 1.958, 19.848], [1.318, 8.097, 19.798], [-6.095, 3.868, 19.722], [6.441, 6.244, 19.76], [0.179, 5.034, 20.01], [1.49, 6.268, 22.582], [-4.722, 5.12, 22.392], [-0.498, 0.216, 22.628], [-5.708, 2.048, 22.51], [-3.643, 8.07, 22.63], [0.595, 3.203, 22.651], [4.754, 6.872, 22.527], [-1.539, 5.674, 22.699], [-7.8, 4.414, 22.534], [3.643, 4.003, 22.686], [-2.559, 2.632, 22.539], [-0.513, 8.648, 22.787]]}, "structure_relaxed_in_r2scan": {"lattice_angstrom": [[8.341, 7.223, 0.0], [-10.426, 3.612, 0.0], [-2.031, 2.514, 41.332]], "species": ["In", "In", "In", "Y", "In", "In", "In", "In", "In", "Y", "In", "Y", "S", "S", "In", "In", "In", "Y", "In", "Y", "In", "Y", "S", "S", "S", "S", "S", "S", "Y", "Cd", "Cd", "Cd", "Cd", "Cd", "Cd", "Cd", "S", "S", "S", "S", "S", "S", "S", "Cd", "Cd", "Cd", "Cd", "Cd", "Cd", "Cd", "S", "S", "S", "S", "S", "S", "S", "Cd", "Cd", "Cd", "Cd", "Cd", "Cd", "Cd", "S", "S", "S", "S", "S", "S", "S", "Cd", "Cd", "Cd", "Cd", "Cd", "Cd", "Cd", "S", "S", "S", "S", "S", "S", "S", "Cd", "Cd", "Cd", "Cd", "Cd", "Cd", "Cd", "S", "S", "S", "S", "S", "S", "S", "Cd", "Cd", "Cd", "Cd", "Cd", "Cd", "Cd", "S", "S", "S", "S", "S", "S", "S", "Cd", "Cd", "Cd", "Cd", "Cd", "Cd", "Cd", "In", "In", "S", "S", "S", "S", "S", "S", "Y", "Y", "Y", "In", "S", "S", "Y", "S", "Y", "In", "Y", "In", "In", "In", "In", "In", "In", "In", "In", "In", "In", "In", "Y", "Y", "Y", "In", "In", "In", "In", "In", "In", "In", "In", "In", "Y", "Y", "Y", "In", "In", "In", "In", "In", "In"], "cartesian_positions_angstrom": [[5.062, 4.697, -16.236], [0.729, 1.384, -16.052], [-2.299, 0.812, -16.192], [-4.388, 3.107, -16.205], [-1.259, 3.67, -15.958], [3.029, 7.205, -15.904], [0.89, 9.639, -15.972], [-0.148, 6.763, -15.764], [-6.353, 5.489, -15.666], [-2.284, 9.172, -15.909], [-3.231, 6.062, -15.568], [1.964, 4.282, -15.697], [6.334, 6.572, -13.999], [-4.11, 2.37, -13.693], [-8.363, 4.148, -13.522], [-0.363, 4.81, -13.316], [4.194, 5.029, -13.168], [1.942, 8.42, -13.032], [-2.003, 7.967, -13.047], [-4.238, 4.751, -12.566], [1.966, 3.267, -12.315], [-2.395, 1.138, -12.077], [-4.173, 7.28, -11.631], [-2.063, 3.755, -11.361], [3.743, 7.062, -11.396], [-0.0, 7.443, -11.259], [-6.211, 3.45, -11.178], [-0.152, 0.106, -11.028], [-0.119, 9.813, -10.069], [2.255, 3.427, -9.544], [-4.135, 7.516, -9.121], [-2.01, 3.727, -8.852], [3.835, 7.066, -8.865], [-0.054, 6.806, -8.77], [-5.825, 3.734, -8.63], [-0.371, 0.336, -8.493], [-1.973, 8.545, -8.117], [-2.546, 1.353, -8.006], [-8.287, 4.681, -8.104], [1.862, 8.497, -8.065], [4.118, 4.708, -8.081], [0.229, 4.506, -8.022], [-3.942, 5.145, -8.006], [-8.341, 4.816, -5.5], [4.17, 4.816, -5.5], [-4.17, 4.816, -5.5], [-2.085, 8.427, -5.5], [-2.085, 1.204, -5.5], [0.0, 4.816, -5.5], [2.085, 8.427, -5.5], [-6.256, 3.612, -4.666], [-4.17, 7.223, -4.666], [-2.085, 3.612, -4.666], [0.0, 7.223, -4.666], [0.0, 0.0, -4.666], [2.085, 3.612, -4.666], [4.17, 7.223, -4.666], [-6.256, 3.612, -2.112], [-4.17, 7.223, -2.112], [-2.085, 3.612, -2.112], [0.0, 7.223, -2.112], [0.0, 0.0, -2.112], [2.085, 3.612, -2.112], [4.17, 7.223, -2.112], [-8.341, 4.816, -1.277], [4.17, 4.816, -1.277], [-4.17, 4.816, -1.277], [-2.085, 8.427, -1.277], [-2.085, 1.204, -1.277], [0.0, 4.816, -1.277], [2.085, 8.427, -1.277], [-8.341, 4.816, 1.277], [4.17, 4.816, 1.277], [-4.17, 4.816, 1.277], [-2.085, 8.427, 1.277], [-2.085, 1.204, 1.277], [0.0, 4.816, 1.277], [2.085, 8.427, 1.277], [-6.256, 3.612, 2.112], [-4.17, 7.223, 2.112], [-2.085, 3.612, 2.112], [0.0, 7.223, 2.112], [0.0, 0.0, 2.112], [2.085, 3.612, 2.112], [4.17, 7.223, 2.112], [-6.256, 3.612, 4.666], [-4.17, 7.223, 4.666], [-2.085, 3.612, 4.666], [0.0, 7.223, 4.666], [0.0, 0.0, 4.666], [2.085, 3.612, 4.666], [4.17, 7.223, 4.666], [-8.341, 4.816, 5.5], [4.17, 4.816, 5.5], [-4.17, 4.816, 5.5], [-2.085, 8.427, 5.5], [-2.085, 1.204, 5.5], [0.0, 4.816, 5.5], [2.085, 8.427, 5.5], [-0.034, 4.939, 8.01], [-2.077, 1.142, 8.037], [-4.206, 4.845, 8.04], [2.047, 8.375, 8.051], [-8.452, 4.798, 8.056], [4.206, 4.829, 8.061], [-2.039, 8.453, 8.137], [-2.093, 3.615, 8.683], [2.047, 3.634, 8.702], [-6.298, 3.615, 8.778], [-4.15, 7.241, 8.973], [4.15, 7.219, 8.966], [8.321, 7.235, 9.064], [0.017, 7.223, 9.081], [0.848, 3.435, 10.957], [-5.38, 2.908, 11.042], [-2.671, 3.277, 11.185], [-4.942, 7.888, 11.32], [4.962, 7.79, 11.401], [-0.67, 1.089, 11.454], [0.63, 6.523, 11.608], [3.015, 5.011, 12.344], [-7.664, 5.068, 12.281], [-1.771, 5.276, 12.332], [1.067, 9.075, 12.431], [-3.294, 8.477, 13.322], [3.908, 7.046, 13.636], [-5.412, 4.886, 13.789], [0.46, 0.797, 13.854], [-0.224, 3.792, 14.054], [-0.834, 9.033, 14.225], [-5.276, 2.245, 14.424], [-3.09, 6.109, 14.394], [2.471, 3.657, 14.529], [0.018, 6.533, 14.661], [6.357, 7.172, 14.681], [-2.569, 2.61, 14.817], [-6.419, 5.658, 16.171], [-7.46, 2.671, 16.96], [-0.151, 6.781, 17.258], [-2.274, 9.323, 17.189], [3.141, 7.48, 17.098], [1.928, 4.393, 17.136], [5.118, 5.16, 17.086], [0.859, 1.377, 17.241], [-3.36, 6.281, 17.228], [-1.175, 3.653, 17.282], [-4.33, 3.276, 17.3], [2.321, 2.591, 19.844], [-3.879, 1.383, 19.725], [-1.887, 7.451, 19.925], [3.287, 5.639, 19.922], [-2.887, 4.443, 19.911], [-9.176, 3.152, 20.04], [-5.086, 6.848, 19.767], [-0.831, 1.959, 19.848], [1.301, 8.076, 19.795], [-6.105, 3.858, 19.726], [6.455, 6.218, 19.734], [0.206, 4.996, 19.972], [1.506, 6.252, 22.587], [-4.721, 5.106, 22.424], [-0.504, 0.219, 22.674], [-5.694, 2.029, 22.533], [-3.626, 8.052, 22.676], [0.588, 3.212, 22.67], [4.785, 6.886, 22.548], [-1.538, 5.666, 22.718], [-7.777, 4.42, 22.555], [3.661, 4.017, 22.733], [-2.563, 2.657, 22.606], [-0.499, 8.665, 22.817]]}}], "notes_on_the_results": {"notes": ["in cell 1 the two interfaces together are rich in the semiconductor's anions, as the search could choose among a face's endings and add atoms; a real contact with fewer to draw on could have another barrier", "in its cell the two crystals have mixed, so the interface isn't abrupt: the barrier there is that of the mixed layer found, and not of the contact's own crystal and face, and the interface energy includes the heat of that reaction, as far as this thin cell and short search let it go", "the search could add or remove atoms at the chemical potentials given, as if from a reservoir, and the interface energy includes what that gained; had the two crystals been their only source, with pure elements left over, the same cells would give 0.47 J/m², or less if those elements reacted in turn", "the calculated gap is 0.2 to 0.4 eV narrower than the measured one"]}, "run_times": ["structure search with the learned potential PET-MAD (171 atoms): 721 s on 16 vCPUs (AMD EPYC).", "r²SCAN relaxation in our DFT code (171 atoms): 315 s on 16 vCPUs (Intel Xeon).", "r²SCAN single point in our DFT code (171 atoms): 399 s on 60 vCPUs (AMD EPYC)."]}